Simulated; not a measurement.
{"formula": "CaAuGa", "space_group": "P-6m2", "property": "Mössbauer parameters", "of": {"nucleus": "197Au"}, "method": {"name": "r²SCAN", "program": "dft", "known_error": "Those of linear gold(I) were 11 to 38% too small, and those of square-planar gold(III) up to 1.9 mm/s off, most of all where the measured one is near zero."}, "notes": ["Spin–orbit coupling is left out, which can move the gradients at and beside Au. In our tests it moved some heavy elements' by next to nothing, and Bi's in Bi₂Se₃ by over half.", "The line was fitted to shifts from −1.47 to +2.45 mm/s, so one outside that range may be further off."], "caution": "The crystal's structure or ground state is in some doubt; see the notes after the results.", "structure": {"cell": {"a": 4.509, "c": 3.72}, "sites": [["Ca", "1a", 0, 0, 0], ["Au", "1d", "1/3", "2/3", 0.5], ["Ga", "1f", "2/3", "1/3", 0.5]], "relaxed_in": "r²SCAN", "starting_structure": "a calculated one from the Alexandria database"}, "values": {"sites": {"Au": {"isomer_shift_mm_per_s": null, "quadrupole_splitting_mm_per_s": 4.19, "Vzz_1e21_V_per_m2": 39.5, "asymmetry": 0, "Vzz_axis": "along c"}}}, "ground_state": {"method": "r²SCAN", "program": "dft", "energy_above_hull_meV_per_atom": 30, "magnetic_order": "none"}, "notes_on_the_results": {"notes": ["The parameters are for atoms at rest. Velocities are for the γ ray of 77.3 keV. The splitting has the sign of eQVzz, for the ground level's tabulated quadrupole moment Q of +547 mb (Stone, IAEA, INDC(NDS)-0833, 2021).", "At Au the isomer shift comes out as +5.08 mm/s.", "By Löwdin's projections in the DFT code, Au's d orbitals hold 9.61 electrons, and dxy + dx²−y² − (dxz + dyz)/2 − dz² is −0.08, with z along the axis of Vzz. These counts move charge from anions to cations, so they compare only between sites with like neighbours, and to about 0.03 electron. A positive imbalance makes Vzz more positive, but uneven p orbitals, which aren't counted, often outweigh it.", "The isomer shift is against a source in Pt, from the density at the nucleus by a straight line that is fitted to the measured shifts of 12 sites. It misses those by nearly a fifth of their range, so the shift isn't given as a value.", "The remaining notes are on the crystal's structure and ground state.", "The crystal lies 30 meV per atom above another structure of this formula, one built by analogy with a form of AcAuGa, in space group Imm2.", "Another structure of this formula, a measured one (COD 1510615) in space group Pnma, lies 23 meV per atom below the crystal."]}, "run_times": {"this_property": ["r²SCAN single point with electric field gradients (3 atoms, 18,750 k-points): 75 s on 4 vCPUs (Intel Xeon).", "r²SCAN single point with electric field gradients on a coarser k-mesh as a check (3 atoms, 7,128 k-points): 46 s on 4 vCPUs (Intel Xeon).", "r²SCAN single point (3 atoms, 4,050 k-points): 40 s on 4 vCPUs (Intel Xeon).", "Together these used 11 vCPU-minutes."]}}